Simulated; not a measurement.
{"material": "Pa-3 PdAs₂(100) on P2₁/m ZrTe₃(001)", "family": "joints between two conductors", "design": {"substrate": "ZrTe3", "film": "PdAs2", "fit": 1}, "method": "One abrupt interface between two stoichiometric slabs in vacuum, at 0 K, with the film strained to the substrate. Indices are on the axes of each space group's standard setting. Each crystal was relaxed beforehand in r²SCAN+rVV10 in VASP. The learned potential PET-MAD ranked its faces and endings, and with D3 chose the arrangement, and but for magnetic metals and some other magnets set the film's thinning and inner displacements and each slab's far face, which DFT holds as they are. r²SCAN+rVV10 in our DFT code (PAW, 480 eV, dipole correction) relaxed up to 6 Å on each side of the interface, and the same atoms of each slab alone, for up to three pairs of endings. The values are those of the pair with the highest work of separation less the cost of its two cuts, which is the potential's less what the bare slabs gain in DFT.", "check_against_measurements": {"summary": "The works were compared with published values for 30 pairs. The 6 pairs of solid elements, whose values rest on estimated surface energies, were 0.27 J/m² off (root mean square), but the 24 of a metal on a carbide, nitride or boride, mostly measured as liquid drops and then raised by 28% (the median by which the solid metals' calculated surface energies exceed their liquids' measured surface tensions), were 1.3 J/m² too high on average, and their differences hardly beat predicting none (1.15 against 1.26 J/m²). The work functions of 41 faces, nearly all of elements, were 0.31 eV off, and 0.11 eV too low on average. Works between other compounds, and the distance, are unchecked. About a fifth of the library was added after this comparison: most of its magnets, ordered alloys and semimetals, every crystal of over 24 atoms, and those with Pr, Nd or a noble gas.", "properties": {"work of separation": {"bar": "missed, with an error in a change of 1.18 J/m², against a bar of 0.45 and 1.44 for predicting no change", "least_change_taken_as_resolved": "1.45 J/m²"}, "contact potential": {"bar": "missed, with an error in a change of 0.41 eV, against a bar of 0.30 and 0.82 for predicting no change", "least_change_taken_as_resolved": "0.45 eV"}}}, "warnings": ["Nothing tests how far the two crystals would react in time, or whether this interface could be grown. Other faces, endings or oxygen contents can give very different values."], "substrate": {"formula": "ZrTe3", "space_group": "P2_1/m", "lattice_lengths_A": [5.916, 3.972, 10.22], "face": "(001)", "cells_in_the_ending": 1, "outer_planes_before_relaxing": "Te₂, Zr at 1.7 Å, Te at 2.9 Å", "on_the_relaxed_bare_face": "each element's outermost atom lies at a depth of 0.0 Å for Te and 1.7 Å for Zr", "bare_work_function_eV": 4.86}, "film": {"formula": "PdAs2", "space_group": "Pa-3", "lattice_lengths_A": [6.01, 6.01, 6.01], "face": "(100)", "cells_in_the_ending": 1, "outer_planes_before_relaxing": "As₂, Pd₂ at 0.7 Å, As₂ at 1.4 Å", "on_the_relaxed_bare_face": "each element's outermost atom lies at a depth of 0.0 Å for As and 0.8 Å for Pd", "note": "The lattice lengths are the unstrained crystal's, and the bare levels the strained film's.", "bare_work_function_eV": 5.21}, "fit": "2 cells of PdAs₂(100) on 3 of ZrTe₃(001), with [010] along [100], in 70.5 Å² and 96 atoms; the film is strained by −0.9% and −1.6% in the plane and +1.0% along its normal", "values": {"work_of_separation_J_per_m2": 0.53, "shortest_distance_across_A": 2.73, "contact_potential_eV": 0.36}, "standard_errors": {}, "definitions": {"work_of_separation_J_per_m2": "The energy to part the interface into two relaxed slabs, with the film still strained.", "shortest_distance_across_A": "The shortest distance between an atom of the substrate and one of the film.", "contact_potential_eV": "The film's work function less the substrate's, on the bare faces that join."}, "search": ["the learned potential PET-MAD, with D3's dispersion, relaxed 32 placings, and has a work of separation of 0.73 J/m² for this one", "ZrTe₃ ends, before relaxing and in one cell of its face, in Te₂, Zr at 1.7 Å, Te at 2.9 Å", "PdAs₂ ends, before relaxing and in one cell of its face, in As₂, Pd₂ at 0.7 Å, As₂ at 1.4 Å"], "other_endings": [], "bonding": "shortest distance across 2.73 Å (As–Te, the film's atom first); contacts within 1.17 times their covalent radii and 0.7 Å of both atoms' shortest: As–Te 4.3 per nm² at 2.73–2.86 Å, Pd–Te 4.3 per nm² at 2.93–3.19 Å", "structure": {"cell_A": [[0.0, 5.916, 0.0], [-11.915, 0.0, 0.0], [0.0, 0.0, 43.2]], "symbols": "Te Te Zr Te Te Zr Te Te Te Te Zr Te Te Zr Te Te Te Te Zr Te Te Zr Te Te Te Te Zr Te Te Zr Te Te Te Te Zr Te Te Zr Te Te Te Te Zr Te Te Zr Te Te As As Pd Pd As As As As Pd Pd As As As As Pd Pd As As As As Pd Pd As As As As Pd Pd As As As As Pd Pd As As As As Pd Pd As As As As Pd Pd As As", "substrate_atoms": 48, "positions_from_the_learned_potential_A": [[-6.95, 1.0, 6.74], [-6.95, 3.79, 6.79], [-4.96, 2.37, 8.46], [-4.96, 5.34, 9.6], [-6.95, 2.37, 10.66], [-6.95, 5.33, 11.8], [-4.96, 3.91, 13.46], [-4.96, 0.79, 13.54], [-6.95, 2.37, 16.84], [-6.95, 5.16, 16.91], [-4.96, 3.75, 18.58], [-4.97, 0.82, 19.7], [-6.94, 3.74, 20.75], [-6.95, 0.78, 21.89], [-4.97, 5.53, 23.71], [-4.99, 2.53, 23.41], [-2.98, 1.0, 6.74], [-2.98, 3.79, 6.79], [-0.99, 2.37, 8.46], [-0.99, 5.34, 9.6], [-2.98, 2.37, 10.66], [-2.98, 5.33, 11.8], [-0.99, 3.91, 13.46], [-0.99, 0.79, 13.54], [-2.98, 2.37, 16.84], [-2.98, 5.16, 16.91], [-0.99, 3.75, 18.58], [-0.97, 0.79, 19.76], [-2.98, 3.77, 20.75], [-3.0, 0.84, 21.91], [-1.12, 5.05, 23.46], [-1.09, 2.06, 23.75], [-10.92, 1.0, 6.74], [-10.92, 3.79, 6.79], [-8.94, 2.37, 8.46], [-8.94, 5.34, 9.6], [-10.92, 2.37, 10.66], [-10.92, 5.33, 11.8], [-8.94, 3.91, 13.46], [-8.94, 0.79, 13.54], [-10.92, 2.37, 16.84], [-10.92, 5.16, 16.91], [-8.94, 3.75, 18.58], [-8.98, 0.77, 19.76], [-10.92, 3.69, 20.84], [-10.94, 0.73, 22.01], [-8.84, 5.03, 23.51], [-8.85, 2.03, 23.72], [-10.52, 0.18, 36.46], [-1.58, 1.65, 36.46], [-11.31, 2.36, 35.66], [-2.38, 5.39, 35.66], [-0.06, 4.7, 35.14], [-8.99, 3.05, 35.14], [-9.07, 0.12, 33.41], [-0.13, 1.71, 33.41], [-2.42, 2.4, 32.71], [-11.35, 5.35, 32.72], [-1.71, 4.67, 32.0], [-10.65, 3.08, 32.01], [-10.62, 0.14, 30.44], [-1.72, 1.71, 30.4], [-11.35, 2.4, 29.73], [-2.42, 5.36, 29.67], [-0.13, 4.67, 29.1], [-9.06, 3.08, 28.99], [-9.06, 0.17, 27.39], [-0.07, 1.76, 27.39], [-2.32, 2.41, 26.65], [-11.3, 5.39, 26.87], [-1.55, 4.68, 26.15], [-10.65, 3.22, 26.04], [-4.57, 0.18, 36.46], [-7.54, 1.65, 36.46], [-5.35, 2.36, 35.66], [-8.33, 5.39, 35.66], [-6.02, 4.7, 35.14], [-3.03, 3.05, 35.14], [-3.11, 0.12, 33.41], [-6.09, 1.71, 33.41], [-8.37, 2.4, 32.71], [-5.39, 5.35, 32.72], [-7.67, 4.67, 32.0], [-4.69, 3.08, 32.01], [-4.71, 0.11, 30.37], [-7.65, 1.71, 30.4], [-5.38, 2.38, 29.64], [-8.35, 5.36, 29.68], [-6.08, 4.66, 28.93], [-3.09, 3.08, 28.97], [-3.11, 0.17, 27.3], [-6.11, 1.65, 27.3], [-8.4, 2.42, 26.68], [-5.37, 5.32, 26.57], [-7.69, 4.66, 26.03], [-4.6, 3.03, 26.06]], "relaxed_positions_A": [[-6.95, 1.0, 6.74], [-6.95, 3.79, 6.79], [-4.96, 2.37, 8.46], [-4.96, 5.34, 9.6], [-6.95, 2.37, 10.66], [-6.95, 5.33, 11.8], [-4.96, 3.91, 13.46], [-4.96, 0.79, 13.54], [-6.95, 2.37, 16.84], [-6.95, 5.16, 16.91], [-4.96, 3.75, 18.58], [-4.95, 0.81, 19.7], [-6.94, 3.74, 20.74], [-6.94, 0.79, 21.89], [-4.96, 5.51, 23.69], [-4.99, 2.52, 23.39], [-2.98, 1.0, 6.74], [-2.98, 3.79, 6.79], [-0.99, 2.37, 8.46], [-0.99, 5.34, 9.6], [-2.98, 2.37, 10.66], [-2.98, 5.33, 11.8], [-0.99, 3.91, 13.46], [-0.99, 0.79, 13.54], [-2.98, 2.37, 16.84], [-2.98, 5.16, 16.91], [-0.99, 3.75, 18.58], [-0.97, 0.79, 19.75], [-2.98, 3.77, 20.75], [-2.99, 0.84, 21.92], [-1.08, 5.08, 23.42], [-1.05, 2.06, 23.75], [-10.92, 1.0, 6.74], [-10.92, 3.79, 6.79], [-8.94, 2.37, 8.46], [-8.94, 5.34, 9.6], [-10.92, 2.37, 10.66], [-10.92, 5.33, 11.8], [-8.94, 3.91, 13.46], [-8.94, 0.79, 13.54], [-10.92, 2.37, 16.84], [-10.92, 5.16, 16.91], [-8.94, 3.75, 18.58], [-8.96, 0.77, 19.74], [-10.92, 3.7, 20.81], [-10.93, 0.73, 21.96], [-8.86, 5.07, 23.44], [-8.85, 2.04, 23.7], [-10.52, 0.18, 36.44], [-1.58, 1.65, 36.44], [-11.31, 2.36, 35.64], [-2.37, 5.39, 35.63], [-0.06, 4.7, 35.12], [-8.99, 3.05, 35.12], [-9.06, 0.11, 33.39], [-0.13, 1.71, 33.39], [-2.41, 2.4, 32.69], [-11.35, 5.35, 32.69], [-1.71, 4.66, 31.98], [-10.65, 3.08, 31.98], [-10.64, 0.12, 30.42], [-1.73, 1.72, 30.38], [-11.36, 2.38, 29.71], [-2.44, 5.38, 29.66], [-0.14, 4.67, 29.08], [-9.08, 3.07, 28.99], [-9.04, 0.14, 27.37], [-0.08, 1.78, 27.38], [-2.33, 2.41, 26.65], [-11.31, 5.4, 26.87], [-1.57, 4.68, 26.14], [-10.64, 3.23, 26.04], [-4.57, 0.18, 36.44], [-7.54, 1.65, 36.44], [-5.35, 2.36, 35.64], [-8.33, 5.39, 35.63], [-6.01, 4.7, 35.12], [-3.03, 3.05, 35.12], [-3.11, 0.11, 33.39], [-6.09, 1.71, 33.39], [-8.37, 2.4, 32.69], [-5.39, 5.35, 32.69], [-7.67, 4.66, 31.98], [-4.69, 3.08, 31.98], [-4.72, 0.11, 30.36], [-7.67, 1.72, 30.38], [-5.4, 2.37, 29.63], [-8.36, 5.36, 29.67], [-6.1, 4.67, 28.92], [-3.12, 3.09, 28.96], [-3.12, 0.17, 27.3], [-6.11, 1.65, 27.29], [-8.41, 2.42, 26.69], [-5.38, 5.32, 26.58], [-7.66, 4.64, 26.0], [-4.59, 3.02, 26.04]], "largest_force_eV_per_A": 0.023}, "run_times": ["structure search with the learned potential PET-MAD and D3 (96 atoms): 160 s on 16 vCPUs (AMD EPYC).", "r²SCAN+rVV10 relaxation of a slab in our DFT code, 3 runs (48 to 96 atoms): 84 to 637 s each on 16 vCPUs (Intel Xeon).", "r²SCAN+rVV10 single point of a slab in our DFT code, 3 runs (48 to 96 atoms): 41 to 460 s each on 16 vCPUs (AMD EPYC, Intel Xeon)."]}